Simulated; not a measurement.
{"formula": "BaGaNbO5", "space_group": "C2/c", "property": "Seebeck coefficient against doping and temperature", "of": {"carriers": "holes"}, "method": {"name": "Boltzmann equation at a constant relaxation time, on r²SCAN's bands with spin–orbit coupling", "program": "The DFT code and BoltzTraP2 26.3.1", "known_error": "In our only tests with gaps over 1 eV in r²SCAN, on three oxides and TiCoSb, whose gaps reach 2.2 eV, it fell short of all 14 measured coefficients, typically by a third."}, "notes": ["BoltzTraP2 interpolated the bands from 262 k-points that symmetry leaves distinct, and misses further points near the edges by about 1 meV.", "Each mass is that of one parabolic band with as many holes and the same conductivity or Seebeck coefficient.", "The values without an axis are for grains of all orientations side by side. In so low a symmetry the axes are the conductivity's principal ones, which are found anew at each doping and temperature.", "While one sign of carrier conducts, the coefficient depends on how the relaxation time changes with energy, and not on its length. The second set of values has scattering in proportion to the density of states, which in doped crystals missed measurements by more, nearly always falling short, and sometimes had the wrong sign.", "Doping only moves the Fermi level in the static crystal's bands, which is crude at 10²¹ per cm³. Phonon drag and polarons are left out, and whether the crystal can be so doped or so heated isn't calculated.", "The remaining notes are on the crystal's structure and ground state.", "In a wide-gap oxide of Ti, V, Nb, Ta, Mo or W, the gap in r²SCAN is typically 0 to 15% below the measured edge of absorption, by our tests."], "caution": "Some of these results are doubtful; see the notes after them.", "values": {"net_doping_per_cm3": [1e+18, 1e+19, 1e+20, 1e+21], "seebeck_coefficient_microvolt_per_K": {"300 K": [710, 512, 315, 127], "600 K": [784, 586, 388, 194], "900 K": [835, 636, 438, 244]}, "seebeck_coefficient_with_scattering_by_density_of_states_microvolt_per_K": {"300 K": [660, 461, 266, 88], "600 K": [738, 540, 342, 149], "900 K": [788, 589, 391, 196]}, "seebeck_coefficient_by_axis_microvolt_per_K": {"best conducting": {"300 K": [709, 511, 315, 131], "600 K": [784, 586, 387, 192], "900 K": [829, 631, 433, 237]}, "second": {"300 K": [706, 507, 309, 119], "600 K": [785, 587, 390, 200], "900 K": [841, 643, 445, 251]}, "third": {"300 K": [722, 524, 326, 131], "600 K": [781, 582, 384, 187], "900 K": [836, 637, 439, 245]}}, "conductivity_over_relaxation_time_1e18_per_ohm_m_s": {"300 K": [0.0076, 0.076, 0.75, 6.6], "600 K": [0.0053, 0.053, 0.53, 4.8], "900 K": [0.004, 0.04, 0.39, 3.7]}, "conductivity_over_relaxation_time_by_axis_1e18_per_ohm_m_s": {"best conducting": {"300 K": [0.01, 0.1, 1.0, 9.1], "600 K": [0.0072, 0.072, 0.72, 6.5], "900 K": [0.0053, 0.053, 0.53, 4.9]}, "second": {"300 K": [0.0089, 0.089, 0.87, 7.2], "600 K": [0.006, 0.06, 0.6, 5.3], "900 K": [0.0046, 0.046, 0.46, 4.3]}, "third": {"300 K": [0.0037, 0.037, 0.37, 3.5], "600 K": [0.0027, 0.027, 0.27, 2.4], "900 K": [0.002, 0.02, 0.2, 1.8]}}, "fermi_level_below_the_valence_band_top_eV": {"300 K": [-0.15, -0.09, -0.03, 0.05], "600 K": [-0.37, -0.25, -0.13, 0.0], "900 K": [-0.6, -0.42, -0.24, -0.06]}, "conductivity_mass_in_electron_masses": {"300 K": [3.7, 3.7, 3.8, 4.3], "600 K": [5.3, 5.3, 5.3, 5.9], "900 K": [7.1, 7.1, 7.2, 7.7]}, "seebeck_mass_in_electron_masses": {"300 K": [5.3, 5.3, 5.3, 4.8], "600 K": [4.7, 4.7, 4.7, 4.6], "900 K": [4.7, 4.7, 4.7, 4.6]}, "highest_power_factor_over_relaxation_time_1e10_W_per_m_K2_s": {"300 K": 12, "600 K": 18, "900 K": 22}, "doping_at_that_power_factor_per_cm3": {"300 K": 5e+20, "600 K": 1e+21, "900 K": 1e+21}, "seebeck_coefficient_at_that_power_factor_microvolt_per_K": {"300 K": 175, "600 K": 194, "900 K": 244}, "gap_of_these_bands_eV": 3.41}, "structure": {"cell": {"a": 7.077, "b": 9.462, "c": 7.559, "beta": 113.8}, "sites": [["Ba", "4e", 0, 0.3314, 0.25], ["Ga", "4e", 0, 0.6895, 0.25], ["Nb", "4a", 0, 0, 0], ["O", "4e", 0, 0.0541, 0.25], ["O", "8f", 0.089, 0.1971, 0.5991], ["O", "8f", 0.2073, 0.4323, 0.9064]], "relaxed_in": "r²SCAN", "starting_structure": "a calculated one from the Alexandria database"}, "ground_state": {"method": "r²SCAN", "program": "dft", "energy_above_hull_meV_per_atom": 33, "magnetic_order": "none"}, "notes_on_the_results": {"notes": ["The bands have a gap of 3.41 eV, against a gap of 3.42 eV without spin–orbit coupling.", "Within 0.3 eV of their top, the valence bands have maxima at a point near k = (0.35, 0.01, −0.08) (2 valleys), at a point near k = (0.53, 0, −0.6) (2 valleys, 0.10 eV lower), at a point near k = (0.49, 0.01, −0.43) (2 valleys, 0.15 eV lower), at Γ (one valley, 0.18 eV lower) and further off at other points. Here k is in the reciprocal axes of the conventional cell. Valleys with a barrier of under 15 meV between them count as one.", "The highest power factor is sought among the dopings of 10¹⁷ to 10²¹ per cm³ that give the coefficient the carriers' own sign, and leave the Fermi level within 0.5 eV of the gap. At 600 and 900 K it is still rising at one of those limits."]}, "run_times": {"this_property": ["r²SCAN+SOC single point with band energies, 3 runs (16 atoms, 45 k-points): from 18 s (bands at 13 k-points) to 1.9 min (bands at 226 k-points) on 16 vCPUs (Intel Xeon), summing to 2.9 min.", "BoltzTraP2, band interpolation and Boltzmann transport (16 atoms, 17 bands, 262 irreducible k-points): 8 s on 4 vCPUs (Intel Xeon).", "BoltzTraP2, band interpolation and search for valleys (16 atoms, 17 bands, 262 irreducible k-points): 3 s on 4 vCPUs (Intel Xeon).", "Together these used 47 vCPU-minutes."]}}